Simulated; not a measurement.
{"material": "amorphous Zr₀.₆Hf₀.₄O₁.₂₂N₀.₅₂ on GaN", "family": "amorphous insulators on GaN and silicon carbide", "design": {"channel": "GaN", "host": "Zr", "guest": "Hf", "share": 0.4, "nitrogen": 0.3}, "what": "band alignment of amorphous Zr₀.₆Hf₀.₄O₁.₂₂N₀.₅₂ on GaN(0001)", "method": "The line-up is the mean of 10 stacks in r²SCAN, and the insulator's edges are the median of 6 vibrating cells in dielectric-dependent PBE0. All were quenched with the learned potential PET-MAD. The channel's edges are HSE06's, with spin–orbit coupling. The code is our DFT code, but for the channel's lattice and spin–orbit shift and the permittivity, which are VASP's. The interfaces are abrupt, with no interlayer. A stack has a gap if r²SCAN gives it over 0.3 eV at its one k-point. The others are averaged in, and the barriers are unsound if they are the majority. The optical permittivity is from r²SCAN in VASP.", "check_against_measurements": {"summary": "Barriers for holes were compared with 18 photoemission values from three groups, mostly of simple oxides on GaN. A change of insulator within one group's values was 0.63 eV off, against 1.03 eV for predicting no change, but among the metal oxides alone it was hardly better than predicting no change. Barriers for electrons failed the same check (1.6 eV off, no better than no change), and oxynitrides, the interface's own dipole and the other properties are unchecked.", "properties": {"barrier for holes": {"bar": "missed, with an error in a change of 0.63 eV, where 0.5 was allowed and predicting no change gives 1.03", "least_change_taken_as_resolved": "0.65 eV"}}, "failed": {"barrier for electrons": "an error in a change of 1.63 eV, against a bar of 0.50 and 1.60 for predicting no change"}}, "known_limit": "Against 12 measured cases on GaN and SiC, ten of this method's conduction edges were within about 0.8 eV, as often high as low. MgO's was about 3 eV too low, and that of an oxide of Al and Ti 1.5 eV too high. So a change in the barrier for electrons between insulators was no better than predicting none.", "caveats": ["By our own rule, a cell is partly crystallised if its cations' strongest Bragg peak is over half a perfect crystal's. Glassy ones have 0.15 to 0.4 of it, and some lie between.", "The hybrid's gaps of these glasses can miss those of real films by about 2 eV either way. Silica's is 9.9 eV against a measured 8.9 (Afanas'ev and Stesmans, 2000), and MgO's barriers on GaN are 2.3 eV for holes and 0.1 for electrons, against a measured 1.2 and 2.8 (Supardan and colleagues, 2019)."], "against_photoemission": "This very pair wasn't compared. In the check's ZrO₂ on GaN, the insulator's conduction edge over the channel's valence edge is 0.32 eV below one group's measured value, and the barrier for holes is 0.75 eV above one group's measured value. Nitrogen moves the valence edge, and this design may miss by another amount.", "percent_of_stacks_with_a_gap": 100.0, "channel_gap_ev": 3.154, "values": {"electron_barrier_ev": 0.737, "hole_barrier_ev": 0.051, "insulator_gap_ev": 3.941, "density_g_cm3": 7.056, "optical_permittivity": 5.523}, "standard_errors_of_sampling": {"electron_barrier_ev": 0.113, "hole_barrier_ev": 0.106, "insulator_gap_ev": 0.056, "density_g_cm3": 0.081, "optical_permittivity": 0.049}, "partly_crystallised_but_counted_with_the_rest": {"stacks": "0 of 10", "cells_of_the_glass": "1 of 6"}, "definitions": "The barrier for holes is the channel's valence edge less the insulator's, and that for electrons is the insulator's conduction edge less the channel's. By our own rule, the glass's valence edge passes over one filled level for every 20 anions, which in oxides usually puts it 0.2 to 0.7 eV under the highest, and with nitrogen can put it further. Its conduction edge passes over up to as many empty levels that are spread over fewer than ten atoms.", "run_times": ["r²SCAN and HSE06 on the channel's crystal in our DFT code (4 atoms): 11 s on 16 vCPUs (Intel Xeon).", "melt, quench and vibrations of the glass with PET-MAD, 6 runs (104 atoms): 1,977 to 2,547 s each on 4 vCPUs (AMD EPYC).", "r²SCAN relaxation of the glass in our DFT code, 6 runs (104 atoms): 116 to 1,051 s each on 16 vCPUs (AMD EPYC, Intel Xeon).", "levels of the glass in our DFT code, once with HSE06 and twice with dielectric-dependent PBE0, 6 runs (104 atoms): 361 to 613 s each on 16 vCPUs (AMD EPYC, Intel Xeon).", "melt and quench of the insulator on the channel with PET-MAD, 10 runs (285 atoms): 1,681 to 1,999 s each on 16 vCPUs (AMD EPYC).", "r²SCAN relaxation of the stack in our DFT code, 10 runs (375 atoms): 446 to 1,885 s each on 16 vCPUs (AMD EPYC, Intel Xeon)."]}